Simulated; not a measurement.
{"formula": "CaAu6In2", "space_group": "C2/m", "property": "orbital make-up of the electronic states", "method": {"name": "r²SCAN, with Löwdin's projections of the states", "program": "our DFT code", "known_error": "In our tests on 61 crystals, our DFT code and VASP agreed within 0.05 eV on a centre and 1 point on a share nine times in ten, but another choice of orbitals often changes a share by 10 to 60% of itself, and typically moves a centre by 0.1 eV, or by 0.3 for an early metal's d and 0.7 for a metal's p."}, "notes": ["Our DFT code projects the states on free atoms' orbitals, made orthogonal by Löwdin's method, and our own script averages over energy, so counts and shares are approximate.", "A shell's centre is the mean energy of the middle 80% of its filled states, over all its element's atoms, and its marks are the means around their 10% and 90% points. Its count includes its share of the bonds, so a formally empty shell has one too.", "Energies are from the Fermi level, and states are counted down to −12 eV, or −17 for In 5s and In 5p. A shell may have gaps between its marks, so its centre is a mean and needn't be a level. Weight in a distant band can pull a mark far out, and the centre too.", "Densities of states are of both spins, and are converged to about 5%, except beside narrow peaks and in dips. Those at the Fermi level are averaged over about 0.1 eV, so beside a steep edge they take in its tail.", "The rest of the states lies in shells that aren't named, such as most elements' outer s, or in no orbital, as between the atoms. Most metals' empty p shells aren't projected on, so their neighbours' counts and shares take in part of that weight.", "The empty d shell of Ca is projected on for the shares, and not for the counts.", "The d shell of Ca is wide enough to take in part of the neighbours' states, so its weight at the Fermi level can be too high.", "These states are calculated without spin–orbit coupling, which would split Au 5d and In 5p."], "structure": {"cell": {"a": 5.354, "b": 14.719, "c": 5.155, "beta": 119.8}, "sites": [["Ca", "2a", 0, 0, 0], ["Au", "4i", 0.3467, 0, 0.6743], ["Au", "8j", 0.1432, 0.3285, 0.8226], ["In", "4h", 0, 0.1577, 0.5]], "relaxed_in": "r²SCAN", "starting_structure": "a calculated one from the Alexandria database"}, "values": {"filled_shells": {"Au 5d": {"electrons_per_atom": 9.7, "centre_eV": -4.7, "lower_mark_eV": -6.1, "upper_mark_eV": -3.2}, "In 5s": {"electrons_per_atom": 1.4, "centre_eV": -5.84, "lower_mark_eV": -8.8, "upper_mark_eV": -1.0}, "In 5p": {"electrons_per_atom": 2.4, "centre_eV": -3.82, "lower_mark_eV": -7.1, "upper_mark_eV": -0.6}}, "states_at_the_fermi_level_per_eV_per_atom": 0.24, "mean_states_per_eV_per_atom_in_ranges_from_the_fermi_level": {"−1.5 to 0 eV": 0.3, "−0.3 to 0 eV": 0.25, "0 to 0.3 eV": 0.26, "0 to 1.5 eV": 0.3}, "shares_at_the_fermi_level_percent": {"In 5p": 27, "Au 5d": 15, "Ca 3d": 11, "In 5s": 10, "the rest": 37}, "states_at_the_fermi_level_per_eV_per_atom_of_its_element": {"Ca 3d": 0.24, "Au 5d": 0.053, "In 5s": 0.11, "In 5p": 0.29}}, "ground_state": {"method": "r²SCAN", "program": "our DFT code", "energy_above_hull_meV_per_atom": 74, "magnetic_order": "none"}, "notes_on_the_results": {"notes": ["Within 1.5 eV of the Fermi level the density of states, per eV and atom and averaged over about 0.1 eV, is highest (0.38) at the upper end of that range. Within 1.5 eV of the Fermi level it is lowest (0.24) at +0.05 eV."]}, "run_times": {"this_property": ["Our DFT code, r²SCAN single point with density of states, 2 runs (9 atoms, 8×8×8 k-mesh, 15×15×15 k-mesh for the density of states): 66 to 72 s each on 16 vCPUs (AMD EPYC).", "Of these, the runs added for the analysis of the shells (methods run: r²SCAN) used 18 vCPU-minutes.", "Of these, the runs added for the analysis of the Fermi level (methods run: r²SCAN) used 19 vCPU-minutes.", "A calculation may also rest on runs that weren't added for it."]}}